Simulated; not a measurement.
{"formula": "Cs2GeCl4", "space_group": "I4/mmm", "property": "electric field gradients and quadrupole couplings", "method": {"name": "r²SCAN+rVV10", "program": "dft", "known_error": "In our tests on 74 crystals, 83 quadrupole couplings of various elements lay typically 10% from the measured ones, and within 25% four times in five, though small ones can be far off."}, "notes": ["The gradients are for atoms at rest. Vzz is the tensor's principal value of largest size. A coupling is the size of eQVzz/h, for the isotope's tabulated quadrupole moment Q (Stone, IAEA, INDC(NDS)-0833, 2021). A site's number counts its element's sites in the structure's order.", "The remaining notes are on the crystal's structure and ground state.", "The gap of a halide in r²SCAN+rVV10 is typically 25 to 35% too narrow, by our tests."], "values": {"sites": {"Cs": {"Vzz_1e21_V_per_m2": -1.2, "asymmetry": 0.0, "isotope": "133Cs", "quadrupole_coupling_size_MHz": 0.099, "highest_NQR_line_MHz": 0.021}, "Ge": {"Vzz_1e21_V_per_m2": 0.027, "asymmetry": 0.0, "isotope": "73Ge", "quadrupole_coupling_size_MHz": 0.129, "highest_NQR_line_MHz": 0.021}, "Cl1": {"Vzz_1e21_V_per_m2": 12.8, "asymmetry": 0.07, "Vzz_axis": "at right angles to c (towards a neighbouring Ge)", "isotope": "35Cl", "quadrupole_coupling_size_MHz": 25.2, "highest_NQR_line_MHz": 12.6}, "Cl2": {"Vzz_1e21_V_per_m2": 6.37, "asymmetry": 0.0, "Vzz_axis": "along c (towards a neighbouring Ge)", "isotope": "35Cl", "quadrupole_coupling_size_MHz": 12.6, "highest_NQR_line_MHz": 6.29}}}, "structure": {"cell": {"a": 5.221, "c": 17.04}, "sites": [["Cs", "4e", 0, 0, 0.3575], ["Ge", "2a", 0, 0, 0], ["Cl", "4c", 0, 0.5, 0], ["Cl", "4e", 0, 0, 0.1564]], "relaxed_in": "r²SCAN+rVV10", "starting_structure": "a calculated one from the Open Quantum Materials Database"}, "ground_state": {"method": "r²SCAN+rVV10", "program": "dft", "energy_above_hull_meV_per_atom": 20, "magnetic_order": "none"}, "notes_on_the_results": {"notes": ["By Löwdin's projections, Cl1's p orbital along the axis of Vzz holds 1.63 electrons, and the two across it 1.87 each on average; Cl2's p orbital along the axis of Vzz holds 1.73 electrons, and the two across it 1.87 each on average. These counts move charge from anions to cations, so they compare only between sites with like neighbours, and to about 0.03 electron. In our tests such counts followed large changes of a gradient, but not always those of about 10%."]}, "run_times": {"this_property": ["r²SCAN+rVV10 single point with electric field gradients (7 atoms, 147 k-points): 18 s on 4 vCPUs (Intel Xeon).", "r²SCAN+rVV10 single point (7 atoms, 147 k-points): 16 s on 4 vCPUs (Intel Xeon).", "Together these used 2.3 vCPU-minutes."]}}